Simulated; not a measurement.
{"formula": "PtAl", "space_group": "P2_13", "property": "relaxed structure and ground state", "method": {"name": "MS2", "program": "VASP 6.6.1", "in_general": "The crystal is relaxed with density functional theory in VASP, a plane-wave PAW code, using MS2, a meta-GGA functional, with spin. DFT starts from a learned potential's guess (PET-MAD or PET-OMat) where that lies near the starting structure, and from the starting structure too where the guess goes far. A few collinear magnetic orders are tried wherever a moment survives, and the relaxation keeps the starting symmetry unless such an order lowers it. All this is at 0 K, for perfectly ordered crystals, without zero-point energy, spin–orbit coupling, a Hubbard U or long-range dispersion forces. VASP gives the energies, forces and stresses, and our own optimiser moves the atoms and the cell, with the stress corrected for the finite cutoff. In our tests, runs on one structure settled in states up to 0.17 eV per atom apart, and volumes were up to 8% too small."}, "values": {"volume_Å3_per_atom": 14.37, "density_g_per_cm3": 12.83, "formation_energy_eV_per_atom": -1.06, "band_gap_eV": 0.0, "magnetic_order": "none"}, "structure": {"cell": {"a": 4.862}, "sites": [["Pt", "4a", 0.0971, 0.0971, 0.0971], ["Al", "4a", 0.4056, 0.4056, 0.4056]], "relaxed_in": "MS2", "starting_structure": "a calculated one from the Materials Project", "before_relaxation": {"space_group": "P2_13", "cell": {"a": 4.879}, "sites": [["Pt", "4a", 0.0949, 0.0949, 0.0949], ["Al", "4a", 0.406, 0.406, 0.406]]}}, "notes_on_the_results": {"notes": ["Relaxed PtAl: space group P2_13, 8 atoms in the primitive cell, 14.37 Å³ per atom, 12.83 g/cm³", "Neighbours: Pt has 7 Al (3 at 2.59, 1 at 2.60 and 3 at 2.62 Å) and 6 Pt at 3.00 Å. Al has 7 Pt (3 at 2.59, 1 at 2.60 and 3 at 2.62 Å) and 6 Al at 3.01 Å.", "Formation energy: −1.060 eV per atom, from fcc Pt (space group Fm-3m) and fcc Al (space group Fm-3m).", "Magnetism: no moments. No lower state came from starting with parallel spins.", "Band gap (MS2): none, so it is a metal. Its electrons could fill whole bands, but these overlap the next by at least 1.14 eV. The density of states at the Fermi level, averaged over about 0.1 eV, is 0.15 per eV per atom."]}, "run_times": {"this_calculation": ["VASP, MS2 single point, 4 runs (8 atoms): from 49 s (250 k-points, light settings) to 2.5 min (250 k-points, spin-polarised, light settings) on 4 vCPUs, summing to 6.0 min.", "The learned potential PET-OMat, finite-difference Hessian to precondition DFT's relaxation (8 atoms): 9 s on 4 vCPUs (AMD EPYC).", "VASP, MS2 relaxation (8 atoms, 250 k-points, 3 steps): 4.5 min on 4 vCPUs (AMD EPYC).", "VASP, MS2 single point with band energies (8 atoms, 432 k-points, bands at 69 k-points): 5.7 min on 4 vCPUs (AMD EPYC).", "Together these used 65 vCPU-minutes."]}}